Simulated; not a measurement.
{"formula": "PdSe2", "space_group": "Pbca", "property": "formation and cohesive energy", "units": {"formation energy": "eV per atom", "cohesive energy": "eV per atom"}, "notes": ["The measured volume is a single paper's, mostly at room temperature, and other papers' can differ from it by 1 or 2%.", "These energies are for 0 K, without zero-point motion, and without spin–orbit coupling unless their method names it.", "The starting structure is a measured one from the Crystallography Open Database, with 12 atoms in the primitive cell.", "A method without structure_from relaxed the crystal itself. Its time sums all of its runs on this crystal, with any search of magnetic orders. A method with structure_from starts from that ground state, whose runs its time leaves out, and so does one with relaxed_again_from, which then relaxes the crystal by its own method. Runs on elements and free atoms, which many crystals share, are mostly left out too. Machines differ, so like runs' times can differ severalfold. K-points are counted before symmetry."], "caution": "Some of these results are doubtful; see the notes after them.", "calculated": {"the local density approximation": [{"method": "LDA", "program": "our DFT code", "notes": ["Its PAW files were made for PBE, and in tests two programs' LDA formation energies typically differed by 0.01 eV per atom, and by 0.02 in oxides."], "values": {"formation energy": -0.31}, "volume_above_measured_percent": -11.1, "vCPU_hours": 1.2, "longest_run": "Our DFT code, LDA relaxation (12 atoms, 72 k-points, 22 steps): 2.3 min on 4 vCPUs (AMD EPYC)"}], "GGAs": [{"method": "AM05", "program": "VASP 6.6.1", "values": {"formation energy": -0.284}, "volume_above_measured_percent": 6.2}, {"method": "BLYP", "program": "our DFT code", "notes": ["Its formation energy is from fcc Pd (space group Fm-3m, ferromagnetic in BLYP, unlike the real metal) and trigonal Se (space group P3_121)."], "caution": "Some of these results are doubtful; see the notes after them.", "values": {"formation energy": -0.301}, "volume_above_measured_percent": 142.7, "vCPU_hours": 0.69, "longest_run": "Our DFT code, BLYP relaxation, unconverged (12 atoms, 72 k-points, 30 steps): 5.3 min on 4 vCPUs (AMD EPYC)"}, {"method": "PBE", "program": "VASP 6.6.1", "notes": ["Its formation energy is from fcc Pd (space group Fm-3m, ferromagnetic in PBE, unlike the real metal) and trigonal Se (space group P3_121)."], "values": {"formation energy": -0.288}, "volume_above_measured_percent": 17.4}, {"method": "PBE", "program": "our DFT code", "values": {"formation energy": -0.29}, "volume_above_measured_percent": 17.3, "vCPU_hours": 0.26, "longest_run": "Our DFT code, PBE relaxation (12 atoms, 72 k-points, 12 steps): 85 s on 4 vCPUs (AMD EPYC)"}, {"method": "PBEsol", "program": "our DFT code", "values": {"formation energy": -0.301}, "volume_above_measured_percent": -8.5, "vCPU_hours": 1.0, "longest_run": "Our DFT code, PBEsol single point (24 atoms, 64 k-points, spin-polarised, light settings): 2.2 min on 4 vCPUs (Intel Xeon)"}, {"method": "PBEsol", "program": "VASP 6.6.1", "values": {"formation energy": -0.301}, "volume_above_measured_percent": -8.5, "notes_on_the_results": {"notes": ["Its formation energy is from fcc Pd (space group Fm-3m, ferromagnetic in PBEsol, unlike the real metal) and trigonal Se (space group P3_121)."]}}, {"method": "revPBE", "program": "our DFT code", "caution": "Some of these results are doubtful; see the notes after them.", "values": {"formation energy": -0.278}, "volume_above_measured_percent": 89.5, "vCPU_hours": 0.52, "longest_run": "Our DFT code, revPBE relaxation, unconverged (12 atoms, 72 k-points, 30 steps): 5.1 min on 4 vCPUs (AMD EPYC)", "notes_on_the_results": {"notes": ["Its formation energy is from fcc Pd (space group Fm-3m, ferromagnetic in revPBE, unlike the real metal) and trigonal Se (space group P3_121)."]}}, {"method": "RPBE", "program": "our DFT code", "notes": ["Its formation energy is from fcc Pd (space group Fm-3m, ferromagnetic in RPBE, unlike the real metal) and trigonal Se (space group P3_121)."], "caution": "Some of these results are doubtful; see the notes after them.", "values": {"formation energy": -0.274}, "volume_above_measured_percent": 71.5, "vCPU_hours": 0.43, "longest_run": "Our DFT code, RPBE relaxation (12 atoms, 72 k-points, 26 steps): 4.2 min on 4 vCPUs (AMD EPYC)"}], "GGAs with dispersion forces": [{"method": "BEEF-vdW", "program": "VASP 6.6.1", "values": {"formation energy": -0.254}, "volume_above_measured_percent": 14.9, "notes_on_the_results": {"notes": ["Its formation energy is from fcc Pd (space group Fm-3m, ferromagnetic in BEEF-vdW, unlike the real metal) and trigonal Se (space group P3_121)."]}}, {"method": "optB86b-vdW", "program": "VASP 6.6.1", "values": {"formation energy": -0.268}, "volume_above_measured_percent": -5.3, "notes_on_the_results": {"notes": ["Its formation energy is from fcc Pd (space group Fm-3m, ferromagnetic in optB86b-vdW, unlike the real metal) and trigonal Se (space group P3_121)."]}}, {"method": "optB88-vdW", "program": "VASP 6.6.1", "values": {"formation energy": -0.262}, "volume_above_measured_percent": 4.8, "notes_on_the_results": {"notes": ["Its formation energy is from fcc Pd (space group Fm-3m, ferromagnetic in optB88-vdW, unlike the real metal) and trigonal Se (space group P3_121)."]}}, {"method": "PBE+D3", "program": "our DFT code", "values": {"formation energy": -0.279}, "volume_above_measured_percent": -7.2, "vCPU_hours": 0.96, "longest_run": "Our DFT code, PBE+D3 relaxation (12 atoms, 72 k-points, 19 steps): 2.1 min on 4 vCPUs (AMD EPYC)"}, {"method": "revPBE+D3", "program": "our DFT code", "values": {"formation energy": -0.276}, "volume_above_measured_percent": -8.8, "vCPU_hours": 1.1, "longest_run": "Our DFT code, revPBE+D3 relaxation (12 atoms, 72 k-points, 20 steps): 2.3 min on 4 vCPUs (AMD EPYC)"}, {"method": "rVV10", "program": "VASP 6.6.1", "values": {"formation energy": -0.241}, "volume_above_measured_percent": 5.6, "notes_on_the_results": {"notes": ["Its formation energy is from fcc Pd (space group Fm-3m, ferromagnetic in rVV10, unlike the real metal) and trigonal Se (space group P3_121)."]}}, {"method": "vdW-DF-cx", "program": "VASP 6.6.1", "values": {"formation energy": -0.275}, "volume_above_measured_percent": -7.2}, {"method": "vdW-DF2", "program": "VASP 6.6.1", "values": {"formation energy": -0.254}, "volume_above_measured_percent": 22.0, "notes_on_the_results": {"notes": ["Its formation energy is from fcc Pd (space group Fm-3m, ferromagnetic in vdW-DF2, unlike the real metal) and trigonal Se (space group P3_121)."]}}, {"method": "vdW-DF3-opt2", "program": "VASP 6.6.1", "values": {"formation energy": -0.278}, "volume_above_measured_percent": -5.6, "notes_on_the_results": {"notes": ["Its formation energy is from fcc Pd (space group Fm-3m, ferromagnetic in vdW-DF3-opt2, unlike the real metal) and trigonal Se (space group P3_121)."]}}], "meta-GGAs": [{"method": "LAK", "program": "VASP 6.6.1", "notes": ["Its formation energy is from fcc Pd (space group Fm-3m, ferromagnetic in LAK, unlike the real metal) and trigonal Se (space group P3_121)."], "values": {"formation energy": -0.324}, "volume_above_measured_percent": 19.0}, {"method": "MS2", "program": "VASP 6.6.1", "values": {"formation energy": -0.267}, "volume_above_measured_percent": 7.9, "notes_on_the_results": {"notes": ["Its formation energy is from fcc Pd (space group Fm-3m, ferromagnetic in MS2, unlike the real metal) and trigonal Se (space group P3_121)."]}}, {"method": "OFR2", "program": "VASP 6.6.1", "notes": ["In our tests this functional took one or more elements, which it isn't run on, to energies that seem too low by over 0.1 eV per atom. A compound could do the same."], "values": {"formation energy": -0.308}, "volume_above_measured_percent": 2.7, "notes_on_the_results": {"notes": ["Its formation energy is from fcc Pd (space group Fm-3m, ferromagnetic in OFR2, unlike the real metal) and trigonal Se (space group P3_121)."]}}, {"method": "revTPSS", "program": "VASP 6.6.1", "notes": ["In our tests this functional took one or more elements, which it isn't run on, to energies that seem too low by over 0.1 eV per atom. A compound could do the same."], "values": {"formation energy": -0.211}, "volume_above_measured_percent": 2.3, "notes_on_the_results": {"notes": ["Its formation energy is from fcc Pd (space group Fm-3m, ferromagnetic in revTPSS, unlike the real metal) and trigonal Se (space group P3_121)."]}}, {"method": "r²SCAN", "program": "our DFT code", "values": {"formation energy": -0.325, "cohesive energy": 3.38}, "volume_above_measured_percent": 8.9, "vCPU_hours": 0.51, "longest_run": "Our DFT code, r²SCAN relaxation (12 atoms, 72 k-points, 9 steps): 50 s on 16 vCPUs (Intel Xeon)", "notes_on_the_results": {"notes": ["Its formation energy is from fcc Pd (space group Fm-3m, ferromagnetic in r²SCAN, unlike the real metal; the moments lower it by about 10 meV per atom) and trigonal Se (space group P3_121)."]}}, {"method": "r²SCAN", "program": "VASP 6.6.1", "values": {"formation energy": -0.326, "cohesive energy": 3.38}, "volume_above_measured_percent": 8.8, "notes_on_the_results": {"notes": ["Its formation energy is from fcc Pd (space group Fm-3m, ferromagnetic in r²SCAN, unlike the real metal; the moments lower it by about 10 meV per atom) and trigonal Se (space group P3_121)."]}}, {"method": "r²SCAN", "program": "ABINIT 10.8.3", "values": {"formation energy": -0.318}, "volume_above_measured_percent": 9.0, "notes_on_the_results": {"notes": ["Its formation energy is from fcc Pd (space group Fm-3m, ferromagnetic in r²SCAN, unlike the real metal; the moments lower it by about 10 meV per atom) and trigonal Se (space group P3_121)."]}}, {"method": "r²SCAN+D3", "program": "our DFT code", "values": {"formation energy": -0.314}, "volume_above_measured_percent": 3.1, "vCPU_hours": 0.93, "longest_run": "Our DFT code, r²SCAN+D3 single point (12 atoms, 120 k-points, spin-polarised, light settings): 91 s on 4 vCPUs (Intel Xeon)", "notes_on_the_results": {"notes": ["Its formation energy is from fcc Pd (space group Fm-3m, ferromagnetic in r²SCAN+D3, unlike the real metal; the moments lower it by about 10 meV per atom) and trigonal Se (space group P3_121)."]}}, {"method": "r²SCAN+D4", "program": "our DFT code", "values": {"formation energy": -0.338}, "volume_above_measured_percent": 5.3, "vCPU_hours": 0.48, "longest_run": "Our DFT code, r²SCAN+D4 relaxation (12 atoms, 72 k-points, 11 steps): 48 s on 16 vCPUs (AMD EPYC)", "notes_on_the_results": {"notes": ["Its formation energy is from fcc Pd (space group Fm-3m, ferromagnetic in r²SCAN+D4, unlike the real metal; the moments lower it by about 10 meV per atom) and trigonal Se (space group P3_121)."]}}, {"method": "r²SCAN+rVV10", "program": "our DFT code", "values": {"formation energy": -0.314, "cohesive energy": 3.6}, "volume_above_measured_percent": 3.1, "vCPU_hours": 0.9, "longest_run": "Our DFT code, r²SCAN+rVV10 relaxation (12 atoms, 72 k-points, 11 steps): 51 s on 16 vCPUs (AMD EPYC)", "notes_on_the_results": {"notes": ["Its formation energy is from fcc Pd (space group Fm-3m, ferromagnetic in r²SCAN+rVV10, unlike the real metal; the moments lower it by about 10 meV per atom) and trigonal Se (space group P3_121)."]}}, {"method": "r²SCAN-L", "program": "VASP 6.6.1", "notes": ["In our tests this functional took one or more elements, which it isn't run on, to energies that seem too low by over 0.1 eV per atom. A compound could do the same."], "values": {"formation energy": -0.299}, "volume_above_measured_percent": 10.1, "notes_on_the_results": {"notes": ["Its formation energy is from fcc Pd (space group Fm-3m, ferromagnetic in r²SCAN-L, unlike the real metal) and trigonal Se (space group P3_121)."]}}, {"method": "SCAN", "program": "VASP 6.6.1", "notes": ["Its formation energy is from fcc Pd (space group Fm-3m, ferromagnetic in SCAN, unlike the real metal) and trigonal Se (space group P3_121)."], "values": {"formation energy": -0.322}, "volume_above_measured_percent": 7.9}], "hybrid functionals": [{"method": "B3LYP", "program": "our DFT code", "caution": "Some of these results are doubtful; see the notes after them.", "values": {"formation energy": -0.399}, "volume_above_measured_percent": 91.9, "vCPU_hours": 14, "longest_run": "Our DFT code, B3LYP relaxation (12 atoms, 36 k-points, 29 steps): 38 min on 16 vCPUs (AMD EPYC)", "notes_on_the_results": {"notes": ["Its formation energy is from fcc Pd (space group Fm-3m, ferromagnetic in the lowest state that our search found in B3LYP, unlike the real metal) and trigonal Se (space group P3_121)."]}}, {"method": "HSE06", "program": "our DFT code", "values": {"formation energy": -0.412}, "volume_above_measured_percent": 18.1, "vCPU_hours": 7.5, "longest_run": "Our DFT code, HSE06 relaxation (12 atoms, 36 k-points, 8 steps): 12 min on 16 vCPUs (Intel Xeon)", "notes_on_the_results": {"notes": ["Its formation energy is from fcc Pd (space group Fm-3m, ferromagnetic in the lowest state that our search found in HSE06, unlike the real metal; the moments lower it by about 50 meV per atom) and trigonal Se (space group P3_121)."]}}, {"method": "HSE06+D3", "program": "our DFT code", "values": {"formation energy": -0.372}, "volume_above_measured_percent": -1.6, "vCPU_hours": 6.2, "longest_run": "Our DFT code, HSE06+D3 relaxation (12 atoms, 54 k-points, 6 steps): 5.5 min on 16 vCPUs (AMD EPYC)", "notes_on_the_results": {"notes": ["Its formation energy is from fcc Pd (space group Fm-3m, ferromagnetic in the lowest state that our search found in HSE06+D3, unlike the real metal; the moments lower it by about 50 meV per atom) and trigonal Se (space group P3_121)."]}}, {"method": "HSEsol", "program": "our DFT code", "values": {"formation energy": -0.42}, "volume_above_measured_percent": 4.9, "vCPU_hours": 5.2, "longest_run": "Our DFT code, HSEsol relaxation (12 atoms, 36 k-points, 6 steps): 4.5 min on 16 vCPUs (AMD EPYC)", "notes_on_the_results": {"notes": ["Its formation energy is from fcc Pd (space group Fm-3m, ferromagnetic in the lowest state that our search found in HSEsol, unlike the real metal) and trigonal Se (space group P3_121)."]}}, {"method": "PBE0", "program": "our DFT code", "values": {"formation energy": -0.424}, "volume_above_measured_percent": 17.0, "vCPU_hours": 7.4, "longest_run": "Our DFT code, PBE0 relaxation (12 atoms, 32 k-points, 3 steps): 6.3 min on 16 vCPUs (Intel Xeon)", "notes_on_the_results": {"notes": ["Its formation energy is from fcc Pd (space group Fm-3m, ferromagnetic in the lowest state that our search found in PBE0, unlike the real metal) and trigonal Se (space group P3_121)."]}}, {"method": "r²SCAN0", "program": "our DFT code", "values": {"formation energy": -0.448}, "volume_above_measured_percent": 10.3, "vCPU_hours": 5.5, "longest_run": "Our DFT code, r²SCAN0 relaxation (12 atoms, 36 k-points, 6 steps): 6.0 min on 16 vCPUs (AMD EPYC)", "notes_on_the_results": {"notes": ["Its formation energy is from fcc Pd (space group Fm-3m, ferromagnetic in the lowest state that our search found in r²SCAN0, unlike the real metal) and trigonal Se (space group P3_121)."]}}, {"method": "r²SCANh", "program": "our DFT code", "values": {"formation energy": -0.374}, "volume_above_measured_percent": 9.8, "vCPU_hours": 5.3, "longest_run": "Our DFT code, r²SCANh relaxation (12 atoms, 36 k-points, 6 steps): 8.9 min on 16 vCPUs (Intel Xeon)", "notes_on_the_results": {"notes": ["Its formation energy is from fcc Pd (space group Fm-3m, ferromagnetic in the lowest state that our search found in r²SCANh, unlike the real metal) and trigonal Se (space group P3_121)."]}}]}, "without_a_value": [{"methods": ["HSE06 in VASP"], "why": "It gave no result. The structure did not settle into a minimum in HSE06."}], "notes_on_the_results": {"notes_on_several_methods": [{"methods": ["LDA", "PBEsol", "optB86b-vdW", "PBE+D3", "rev-vdW-DF2", "revPBE+D3", "vdW-DF-cx", "vdW-DF3-opt2"], "note": "Its relaxed structure has space group Pa-3."}, {"methods": ["BLYP", "revPBE", "RPBE", "B3LYP"], "note": "Its relaxation moved far from the starting structure, so its bonding may differ from the real crystal's."}, {"methods": ["BLYP", "revPBE", "RPBE", "B3LYP"], "note": "Its layers, chains or molecules are all but unbound in this functional, so its volume probably depends on where the relaxation stopped."}]}}